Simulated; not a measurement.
{"formula": "MgZn3O4", "space_group": "Cm", "property": "piezoelectric response", "method": {"name": "r²SCAN, from the Berry phases and stresses of strained cells, the Born charges and the vibrations at Γ, at 0 K", "program": "dft", "known_error": "In our tests of r²SCAN on three crystals like wurtzite, d₃₃ was 2 to 20% from the measured one, and a soft crystal's coefficients, or those whose electrons' and atoms' parts largely cancel, can be much further off."}, "notes": ["The coefficients are the independent ones of one domain, in Voigt's notation, with x along a and y in the plane of a and b. e is for a held strain, and d for a free crystal.", "The remaining notes are on the crystal's structure and ground state.", "The gap of an oxide of Zn, Cd, In or tetravalent Sn in r²SCAN is often half the real one."], "structure": {"cell": {"a": 11.784, "b": 3.25, "c": 5.609, "beta": 118.43}, "sites": [["Mg", "2a", 0, 0, 0], ["Zn", "2a", 0.2474, 0, 0.9094], ["Zn", "2a", 0.4985, 0, 0.495], ["Zn", "2a", 0.7481, 0, 0.4147], ["O", "2a", 0.0565, 0, 0.7219], ["O", "2a", 0.3064, 0, 0.3042], ["O", "2a", 0.5571, 0, 0.2204], ["O", "2a", 0.8096, 0, 0.8084]], "relaxed_in": "r²SCAN", "starting_structure": "a calculated one from the Materials Project"}, "values": {"largest_longitudinal_e_C_per_m2": 1.36, "largest_longitudinal_d_pC_per_N": 13.4, "largest_shear_d_pC_per_N": 17.8, "size_of_hydrostatic_d_pC_per_N": 0.8, "largest_longitudinal_g_mV_m_per_N": 131, "largest_thickness_coupling_k2_percent": 10.7, "largest_shear_thickness_coupling_k2_percent": 17.3, "largest_clamped_film_e31f_C_per_m2": 1.37, "largest_harvesting_figure_GPa": 22.0, "e_C_per_m2": {"e11": -0.62, "e12": 0.57, "e13": -0.04, "e15": -0.86, "e24": 0.22, "e26": 0.43, "e31": -0.78, "e32": 0.3, "e33": 0.44, "e35": -0.17}, "d_pC_per_N": {"d11": -5.6, "d12": 5.7, "d13": -0.7, "d15": -17.5, "d24": 5.2, "d26": 10.3, "d31": -8.4, "d32": 2.8, "d33": 5.2, "d35": -2.5}, "elastic_constants_GPa": {"C11": 199, "C12": 111, "C13": 112, "C22": 210, "C23": 119, "C33": 199, "C44": 42.6, "C55": 46.6, "C66": 41.6, "C15": 2.3, "C25": -5.6, "C35": -3.8, "C46": 0.0}}, "ground_state": {"method": "r²SCAN", "program": "dft", "energy_above_hull_meV_per_atom": 25, "magnetic_order": "none"}, "notes_on_the_results": {"notes": ["The longitudinal e is largest in size along (x, y, z) = (0.88, 0.00, 0.47), at −1.36 C/m². Of that, +0.54 comes from the electrons with the atoms held, and −1.90 from the atoms' shifts, to which the vibration at 388 cm⁻¹ (77% O and 15% Zn, by kinetic energy) gives −1.37.", "A plate's most nearly longitudinal thickness vibration has a coupling k² of up to 10.7%, with the plate's normal along (x, y, z) = (0.88, 0.00, 0.48). Along it, the static permittivity with the cell held is 8.6, and the stiffness against stretching is 203 GPa. A shear thickness vibration's k² is up to 17.3%, with the normal along (x, y, z) = (0.87, 0.48, 0.15). Its motion is along (x, y, z) = (−0.26, 0.75, −0.61), with an e of 0.86 C/m² in size and a stiffness at zero field of 47.7 GPa. The static permittivity along that normal is 8.3.", "In a film that its substrate holds in the plane, the transverse coefficient e₃₁,f, which is the charge on its faces for a stretch in the plane, is up to 1.37 C/m² in size, with the film's normal along (x, y, z) = (0.88, 0.00, 0.47). With that normal, e₃₁,f is +1.37 C/m² for a stretch along (x, y, z) = (0.00, 1.00, 0.00), against +1.35 for one across that. Of the +1.37, −0.56 comes from the electrons with the atoms held, and +1.93 from the atoms' shifts, to which the vibration at 388 cm⁻¹ (77% O and 15% Zn, by kinetic energy) gives +1.33. The harvesting figure e₃₁,f²/ε is up to 22.0 GPa, with the normal along (x, y, z) = (0.88, 0.00, 0.47), where the film's relative permittivity is 9.6.", "In size, the largest longitudinal d is 13.4 pC/N, along (x, y, z) = (0.88, 0.00, 0.48). The largest voltage coefficient g of a plate with electrodes on its faces, which is d over the free crystal's permittivity, both along its normal, is 131 mV m/N, along (x, y, z) = (0.88, 0.00, 0.48). The largest shear coefficient of any cut is 17.8 pC/N in size, with the field along (x, y, z) = (0.88, 0.45, 0.17), and the shear in a plane that contains the field. The hydrostatic coefficient, which is the polarisation that an equal pressure on all sides gives, is 0.8 pC/N in size."]}, "run_times": {"this_property": ["r²SCAN DFPT Γ-point phonons, permittivity and Born charges with their ground state (8 atoms, 160 k-points, further k-points of its own for the field's response): 1.8 min on 4 vCPUs (AMD EPYC 9R45).", "r²SCAN single point with Berry-phase polarisation, 5 runs (8 atoms, 600 k-points): 48 to 53 s each on 4 vCPUs (AMD EPYC), summing to 4.2 min.", "r²SCAN single point with Berry-phase polarisation, 4 runs (8 atoms, 600 k-points): 24 to 28 s each on 16 vCPUs (AMD EPYC), summing to 1.7 min.", "Together these used 51 vCPU-minutes."]}}